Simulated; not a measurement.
{"formula": "BaAg6Al4", "space_group": "P-6m2", "property": "electric field gradients and quadrupole couplings", "method": {"name": "r²SCAN", "program": "dft", "known_error": "In our tests on 74 crystals, 83 quadrupole couplings of various elements lay typically 10% from the measured ones, and within 25% four times in five, though small ones can be far off."}, "caution": "Some of these results are doubtful; see the notes after them.", "structure": {"cell": {"a": 7.513, "c": 4.435}, "sites": [["Ba", "1a", 0, 0, 0], ["Ag", "3j", 0.5353, 0.4647, 0], ["Ag", "3k", 0.2059, 0.7941, 0.5], ["Al", "1c", "1/3", "2/3", 0], ["Al", "3k", 0.7923, 0.2077, 0.5]], "relaxed_in": "r²SCAN", "starting_structure": "a calculated one from the Alexandria database"}, "values": {"sites": null}, "ground_state": {"method": "r²SCAN", "program": "dft", "energy_above_hull_meV_per_atom": 73, "magnetic_order": "none"}, "notes_on_the_results": {"notes": ["The gradients are for atoms at rest. Vzz is the tensor's principal value of largest size, in 10²¹ V/m², and η its asymmetry. C_Q is the size of eQVzz/h, for ²⁷Al, which has spin 5/2 and Q = +146.6 mb (Stone, IAEA, INDC(NDS)-0833, 2021). A site's number counts its element's sites in the structure's order. None is given as a value, since a gradient at Al didn't settle.", "At Al1, Vzz = −0.50 along c and η = 0, so ²⁷Al has C_Q = 1.78 MHz and its highest NQR line at 0.535 MHz.", "The gradient at Al2 didn't settle, since its Vzz of about −0.28 changes by 0.12 on a coarser mesh of k-points.", "By Löwdin's projections, Al1's p orbital along the axis of Vzz holds 0.94 electrons, and the two across it 0.85 each on average. These counts move charge from anions to cations, so they compare only between sites with like neighbours, and to about 0.03 electron. In our tests an imbalance of under 0.2 electron followed the gradient poorly.", "Vzz at other sites: Ba −2.63, Ag1 −0.91 (with η = 0.99, so of unsure sign), Ag2 −4.22.", "At another element's site that isn't called unsure, a coarser mesh of k-points may change the gradient by up to a quarter, or by 0.04 × 10²¹ V/m² where it is small."]}, "run_times": {"this_property": ["r²SCAN single point with electric field gradients (11 atoms, 1,134 k-points): 19 s on 16 vCPUs (AMD EPYC).", "r²SCAN single point with electric field gradients (11 atoms, 539 k-points): 24 s on 4 vCPUs (AMD EPYC).", "r²SCAN single point (11 atoms, 539 k-points): 30 s on 4 vCPUs (AMD EPYC).", "Together these used 8.7 vCPU-minutes."]}}